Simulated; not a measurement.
{"formula": "LuPdGa", "space_group": "Pnma", "property": "Bader charges", "method": {"name": "r²SCAN, with Bader's analysis of the density", "program": "our DFT code", "known_error": "In our tests on over 100 crystals, our DFT code's and VASP's mean charges of an element differed by 0.01 e in the median, and by about 0.3 e at most, in perchlorates, where our DFT code's match a calculation with all the electrons."}, "notes": ["A Bader charge is not an oxidation state: in a salt it's usually smaller, and in an alloy it also counts how the atoms share the space.", "Our own script averages the atoms' charges, and gives any maximum of the density on a bond between two like atoms of a non-metal or metalloid to those atoms.", "Electrons between the atoms, as in an electride, count as an atom's unless the density has a maximum there."], "caution": "The crystal's structure or ground state is in some doubt; see the notes after the results.", "values": {"mean_charges_e": {"Lu": 1.65, "Pd": -1.4, "Ga": -0.25}, "mean_basin_volumes_Å3": {"Lu": 14.9, "Pd": 23.3, "Ga": 17.6}}, "structure": {"cell": {"a": 6.732, "b": 4.399, "c": 7.542}, "sites": [["Lu", "4c", 0.0129, 0.25, 0.2026], ["Pd", "4c", 0.2799, 0.25, 0.906], ["Ga", "4c", 0.1825, 0.25, 0.5774]], "relaxed_in": "r²SCAN", "starting_structure": "a calculated one from the Materials Project"}, "ground_state": {"method": "r²SCAN", "program": "our DFT code", "energy_above_hull_meV_per_atom": 0, "magnetic_order": "none"}, "notes_on_the_results": {"notes": ["The remaining notes are on the crystal's structure and ground state.", "Learned potentials relaxed some other structures of this formula and put them higher, and DFT didn't calculate them, so one may still be lower."]}, "run_times": {"this_property": ["Our DFT code, r²SCAN single point with Bader charges (12 atoms, 400 k-points): 22 s on 16 vCPUs (AMD EPYC)."]}}